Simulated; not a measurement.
{"material": "amorphous Al₀.₇Ca₀.₃O₁.₃₅ on 3C-SiC", "family": "amorphous insulators on silicon, germanium and other cubic channels", "design": {"channel": "3C-SiC", "host": "Al", "guest": "Ca", "share": 0.3, "nitrogen": 0}, "what": "band alignment of amorphous Al₀.₇Ca₀.₃O₁.₃₅ and 3C-SiC(001), as the mean of 10 stacks", "method": "A stack is periodic, with two abrupt interfaces on 3C-SiC(001), and has no native oxide, interlayer or hydrogen. No fixed charge is added. Both of the channel's faces end in Si. The insulator has just enough extra anions to take the electrons of the faces' cut bonds. The insulator was melted and quenched between the faces by the learned potential PET-MAD, with every mass set to 25 u, under restraints that keep the channel whole, its back bonds free of anions, the anions apart and the film unpolarised. Then r²SCAN relaxed it for up to about eight steps at one k-point, with the channel's inner planes held, and lined up the two sides by the potentials at their atoms. The insulator's edges are medians over 6 cells of the glass alone, which PET-MAD quenched and r²SCAN relaxed. They are from PBE0 with 1/ε∞ of exact exchange, in one snapshot of PET-MAD's zero-point and 300 K vibrations. The channel's edges are HSE06's at r²SCAN's lattice, with the valence edge raised as spin–orbit coupling raises r²SCAN's. The code is our DFT code, but for the channel's lattice and spin–orbit shift and the glass's ε∞, which are VASP's. VASP is version 6.6.1, in our patched build r9 for the channel, and our patched build r10 for the permittivity. Stacks and cells of the glass are tested by their structures, with limits of our own, and those that fail are left out of the means. A stack fails if no chain of bonds leads through its insulator, if it holds a molecule of N₂, or if it partly crystallised. A cell of the glass fails for either of the last two reasons, and also counts as partly crystallised if neighbouring cations' bond-order vectors q₆ overlap by over 0.5 on average. One with a bond between two anions is also run in r²SCAN on 2×2×2 k-points, and fails unless it has a gap of at least 0.5 eV there. Any that fail several tests are counted under only one. The method's own check against measurements was made without these tests. PET-MAD gives forces in two ways, as the gradient of its energy and by a quicker direct prediction, which needn't agree with it. The glass alone was quenched with the gradient. The stacks, and the glasses in the method's own check against measurements, were quenched with the direct forces. On average, the middles of the stacks' films are 95% as dense as the glass. The optical permittivity is from r²SCAN in VASP.", "check_against_measurements": {"summary": "This method failed its check, against internal photoemission from one group on 12 channels and photoemission from seven groups on silicon. Between channels, a change in the insulator's conduction edge over the channel's valence edge was 0.68 eV off (root mean square), where 0.5 was allowed and predicting no change gives 0.70. A change of insulator was 0.69 eV off for electrons, against 0.64, and 0.87 for holes, against 0.92. Without silica, both were about twice as far off as predicting no change. Against internal photoemission, the conduction edges of insulators other than silica lay 0.5 eV too low on silicon, on average, and 0.5 eV too high on germanium. Barriers for holes were 0.7 eV too high on average, and Al₂O₃'s and HfO₂'s on silicon 0.9 to 2.3 eV too high. Nine of the alloy channels weren't compared, SiGe among them. The channel's gap, which the barrier for electrons subtracts, is unchecked, as are the density, the permittivity and the bonds.", "properties": {}}, "caveats": ["The potential feels no long-range field, and it sets where the ions near the interface end up, and so the interface's dipole. Melting eight pairs again in r²SCAN moved their mean barriers by up to 0.7 eV, and the standard errors leave that out.", "A stack has a gap if r²SCAN gives it over 0.3 eV at its one k-point. The others are averaged in, and the mean is unsound if they are the majority.", "By our own rule, a cell is partly crystallised if its cations' strongest Bragg peak is over half a perfect crystal's. Glassy ones have 0.15 to 0.4 of it, and some lie between.", "The hybrid's gaps of these glasses can miss those of real films by about 2 eV either way. Silica's is 9.9 eV against a measured 8.9 (Afanas'ev and Stesmans, 2000)."], "percent_of_stacks_with_a_gap": 100.0, "channel_gap_ev": 2.221, "values": {"electron_barrier_ev": 2.873, "hole_barrier_ev": 1.68, "insulator_gap_ev": 6.774, "density_g_cm3": 2.845, "optical_permittivity": 2.716}, "standard_errors_of_sampling": {"electron_barrier_ev": 0.11, "hole_barrier_ev": 0.135, "insulator_gap_ev": 0.076, "density_g_cm3": 0.03, "optical_permittivity": 0.021}, "standard_deviation_between_stacks_ev": 0.339, "with_the_glass_edges_from": {"r2scan": {"electron_barrier_ev": 2.067, "hole_barrier_ev": -0.118}, "hse06": {"electron_barrier_ev": 2.3, "hole_barrier_ev": 0.679}, "dielectric_dependent_pbe0_at_rest": {"electron_barrier_ev": 2.995, "hole_barrier_ev": 1.826}}, "tests_of_the_structures": {"stacks": {"calculated": 10, "passed": 10}, "cells_of_the_glass": {"calculated": 6, "passed": 6}}, "definitions": "The barrier for holes is the channel's valence edge less the insulator's, and that for electrons is the insulator's conduction edge less the channel's. By our own rule, the glass's valence edge passes over one filled level for every 20 anions, which in oxides usually puts it 0.2 to 0.7 eV under the highest, and with nitrogen can put it further. Its conduction edge passes over up to as many empty levels that are spread over fewer than ten atoms.", "run_times": ["r²SCAN and HSE06 on the channel's crystal in our DFT code (8 atoms): 9 s on 16 vCPUs (AMD EPYC).", "melt and quench of the insulator on the channel with PET-MAD, 10 runs (244 atoms): 1,217 to 2,114 s each on 16 vCPUs (AMD EPYC).", "r²SCAN relaxation of the stack in our DFT code, 10 runs (244 atoms): 68 to 233 s each on 16 vCPUs (AMD EPYC, Intel Xeon).", "melt, quench and vibrations of the glass with PET-MAD, on its energy's gradient, 6 runs (120 atoms): 6,533 to 6,883 s each on 4 vCPUs (AMD EPYC).", "r²SCAN relaxation of the glass in our DFT code, 6 runs (120 atoms): 130 to 275 s each on 16 vCPUs (AMD EPYC, Intel Xeon).", "levels of the glass in our DFT code, once with HSE06 and twice with dielectric-dependent PBE0, 6 runs (120 atoms): 269 to 427 s each on 16 vCPUs (AMD EPYC, Intel Xeon)."]}